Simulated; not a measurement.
{"formula": "Sc2NbRu5B2", "space_group": "P4/mbm", "property": "optical response and colour of a metal", "method": {"name": "r²SCAN", "program": "dft", "known_error": "In our tests on 21 metals, its reflectance near 633 nm missed the measured one by 4 percentage points in the median, but by 19 to 28 in copper, TiN and AuAl₂, and in an earlier test by 38 in VN."}, "notes": ["The spectrum is that of independent particles, without local fields or spin–orbit coupling. The free electrons' damping isn't calculated, but taken as 0.1 eV. The transitions between bands are smeared by 0.1 eV, and their lifetimes, which would smooth peaks and dips, are left out.", "A reflectance is a flat surface's at normal incidence, and the colour is that of its mirror reflection in daylight. They and ε are means over polarisations. The film is free-standing and has that mean ε, and the sunlight is AM1.5G. The sphere is far smaller than the wavelength, and a value for a range is a mean over photon energy. The dip is the lowest clear local minimum from 390 to 750 nm, and its place is only rough.", "The lowest plasmon is taken as the first energy at which ε₁ rises through zero with an ε₂ under 2, or under 5 if that zero is sharp. The strongest peak of energy loss can lie far higher. Over 8 eV ε₁ often grazes zero, so the plasmon can be many eV wide, and another zero could have counted. Its energy hasn't been tested against measurement."], "values": {"unscreened_plasma_energy_of_free_electrons_eV": 3.92, "least_unscreened_plasma_energy_over_polarisations_eV": 2.98, "polarisation_of_plasmon_and_onset": "along c", "lowest_plasmon_eV": 11.64, "interband_onset_eV": null, "reflectance_percent": {"450 nm": 54, "550 nm": 53, "633 nm": 48, "650 nm": 47}, "permittivity_at_633_nm": {"ε1": 16, "ε2": 20}, "dip_in_reflectance": {"wavelength_nm": 740, "reflectance_percent": 43}, "interband_ε2": {"0.5 eV": 61, "0.75 eV": 49, "1 eV": 29, "1.25 eV": 19, "1.5 eV": 15, "2 eV": 20, "3 eV": 27, "5 eV": 13}, "colour_CIELAB": {"L*": 77, "a*": -2, "b*": -2, "C*": 3}, "sunlight_absorbed_by_an_opaque_piece_percent": 45, "daylight_through_a_10_nm_film_percent": 17, "width_of_hyperbolic_range_eV": 0.0, "absorption_of_a_small_sphere_in_water_um2_per_um3": {"400 to 700 nm": 7.9, "700 to 1350 nm": 6.2}, "mean_interband_ε2_from_800_to_2500_nm": 33}, "structure": {"cell": {"a": 9.425, "c": 3.054}, "sites": [["Sc", "4g", 0.1738, 0.6738, 0], ["Nb", "2a", 0, 0, 0], ["Ru", "2c", 0, 0.5, 0.5], ["Ru", "8j", 0.0728, 0.2167, 0.5], ["B", "4g", 0.3787, 0.8787, 0]], "relaxed_in": "r²SCAN", "starting_structure": "a calculated one from the Alexandria database"}, "ground_state": {"method": "r²SCAN", "program": "dft", "energy_above_hull_meV_per_atom": 10, "magnetic_order": "none"}, "notes_on_the_results": {"notes": ["The free electrons' plasma energy is 3.92 eV (3.0 across c and 5.3 along c). The plasmon is given for light polarised along c, where the crystal conducts best. That polarisation's ε₁ first rises through zero at 1.12 eV, but with an ε₂ of 11 that is too damped to count as a plasmon. The lowest zero that is sharp, or has little loss, is the plasmon at 11.64 eV.", "Up to 8 eV, the mean ε₂ of the transitions between bands has a local peak of 27 at 3.0 eV. For light polarised along c, the ε₂ of the transitions between bands is already over 1 at 0.3 eV, the lowest energy that is looked at, so no onset is given. A clear window, in which it stays under 1 just above the plasmon, is looked for only where the plasmon lies under 5 eV.", "At 633 nm, depending on the polarisation, it reflects 46% across c and 53% along c, a contrast of 7 points.", "Between 0.5 and 5 eV, a small sphere of it in water absorbs with its most prominent peak at 1.52 eV, where its cross-section for each volume is 8.0 μm² per μm³ and ε is 2.1 + 15i for the polarisation that absorbs most. By 5 eV that cross-section has risen further, to 42. The sphere's plasmon needs ε₁ near −3.5 and a small ε₂.", "From 3.15 eV to 3.57 eV, ε₁ is negative for one polarisation and positive for another, and that is the widest of several such stretches. But to count as hyperbolic it has to be larger in size than ε₂ in both, and no such range is 0.05 eV wide. Within that stretch it comes nearest at 3.35 eV, where ε is −2.4 + 23i across c and 2.5 + 23i along c."]}, "run_times": {"this_property": ["r²SCAN single point with independent-particle optics (20 atoms, 224 k-points, 112-point k-mesh for the optics, 289 bands, k·p interpolation between the k-points): 5.0 min on 4 vCPUs (AMD EPYC)."]}}